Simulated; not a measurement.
{"material": "amorphous SiO₂/largely crystalline HfO₂ with an oxide layer of 50% Ra and 50% Th", "family": "dipole layers between amorphous silica and largely crystalline hafnia", "design": {"dopant": "Ra", "codopant": "Th", "share": 50}, "added_cations_1e14_per_cm2": {"Ra": 3.63, "Th": 3.63}, "method": "Learned potentials made this structure. NEP89 quenched the two films, and PET-MAD relaxed them, and then, with every mass set to 25 u, melted the middle of the stack at 5000 K, held it at 3200 K for 4.5 ps, cooled it to 1400 K in 9 ps and then to 100 K, and relaxed it. r²SCAN at 500 eV (PAW, Γ point, dipole correction) then relaxed it for up to 12 steps, towards 0.12 eV/Å. Atoms tagged 0 stayed where the potentials put them, and those tagged 2 moved as one body. The undoped stacks' and crystalline oxides' values were calculated beforehand in the DFT code, with the same PAW files. A threshold shift is the vacuum step of a blank, which is the same stack with a layer of HfO₂, less this stack's.", "check_against_measurements": "This method missed its check: for six elements, differences between mean shifts were 0.32 V off, where 0.25 was allowed and predicting no change gives 0.44. That supports a large change's direction, and not its size. The other quantities are unchecked. No measured shift was compared for Ra. No measured shift was compared for Th.", "limits": "There is no silicon channel, gate metal or fixed charge, and the layer was put at the interface by hand. The potentials have no explicit long-range electrostatics. PET-MAD's energies favour large dipoles more than r²SCAN's do, so it probably exaggerates differences between layers. The slab's free faces can set its gap. The melt's height is fixed by an assumed volume for each oxide, which the added thickness mostly repeats.", "note": "This is one small glass. Its step scatters from glass to glass by 0.6 to 1.2 V, depending on the layer, so only the mean of many is a prediction. A state's shares are as the DFT code divides it among the atoms, and another division would give other shares.", "zero_of_the_shifts": "The blank only adds HfO₂ to HfO₂, which should shift nothing, yet its vacuum step lies 0.26 ± 0.05 V from that of the stack with no layer, for an unknown cause. So the zero of these shifts is unsure by about that much, and those from the blank were mostly more negative than the measured ones.", "threshold_shift_of_all_cells_V": {"mean": -0.759, "standard_error": 0.076, "cells": 128, "mean_from_the_stack_with_no_layer": -0.494}, "r2SCAN": {"vacuum_step_hafnia_less_silica_eV": -1.721, "slab_gap_eV": 3.405, "highest_filled_state_shares": {"O": 0.95, "Si": 0.03, "Hf": 0.01, "Ra": 0.01, "Th": 0.01}, "lowest_empty_state_shares": {"O": 0.4, "Si": 0.0, "Hf": 0.6, "Ra": 0.0, "Th": 0.0}, "threshold_shift_V": 0.128, "largest_force_left_eV_per_angstrom": 0.177, "dopants": {"Ra": {"effective_coordination_number": 5.27, "oxygen_bond_angstrom": 2.794, "share_of_its_oxygens_on_Si": 0.37, "share_of_its_oxygens_on_Hf": 0.53}, "Th": {"effective_coordination_number": 5.68, "oxygen_bond_angstrom": 2.333, "share_of_its_oxygens_on_Si": 0.37, "share_of_its_oxygens_on_Hf": 0.53}}, "Si_O_Si_bridges": 44, "oxygens_on_one_Si": 8, "O_O_bonds": 0}, "structure_from_the_learned_potentials": {"cell_angstrom": [10.5, 10.5, 30.0], "elements": "O O O Si O Si O Si O O O Si Si O Si O Si O O Si O O O Si Si O O O Si Si O Si O Si O Si O Si O Si O O Si O Si O O O O Si O O O O O O O O O O Si O Si O Si O O O O O Si O O O O O Hf O Hf Hf Hf Hf O O O O Hf O O Hf O O Hf O O Hf O O Hf O O O Hf O O O O Hf O Hf Hf O O O Hf O Hf O Hf O Hf O O Hf O O O O O O O O O O Hf Hf O Hf O Hf O O Hf O O O O Ra O O O O Ra O O Ra Th Th O O Th O Th Ra", "tags": "00010110010111000001011011011100011010101001101101001010110000110101000111112111221121212222221222112111212122122211121211122221211211212212211211111111111111111111", "positions_angstrom": [[5.747, 2.725, 7.649], [1.735, 3.892, 5.681], [0.318, 4.396, 7.827], [6.104, 3.259, 9.13], [6.294, 5.914, 7.509], [3.646, 4.004, 10.71], [10.229, 4.68, 10.468], [0.259, 4.372, 6.2], [9.318, 0.576, 5.419], [3.737, 4.13, 14.536], [5.131, 6.697, 5.414], [9.638, 9.703, 10.712], [0.89, 4.841, 9.328], [9.769, 3.318, 12.768], [8.843, 1.992, 6.079], [10.344, 5.91, 5.796], [7.461, 5.685, 8.611], [9.013, 8.357, 6.059], [1.593, 8.544, 7.783], [6.894, 8.037, 10.578], [6.5, 4.325, 5.458], [5.568, 8.744, 9.93], [9.841, 10.091, 12.238], [5.953, 2.95, 6.06], [1.484, 8.01, 9.296], [3.523, 6.63, 14.096], [3.918, 0.04, 8.646], [7.957, 5.061, 11.863], [7.01, 5.997, 12.78], [4.24, 8.94, 9.004], [9.634, 3.344, 5.589], [9.035, 6.769, 6.261], [1.346, 0.962, 8.451], [9.566, 4.696, 11.97], [10.118, 6.001, 12.829], [6.416, 5.857, 5.88], [0.352, 8.735, 10.188], [2.049, 9.017, 6.3], [6.282, 2.047, 10.164], [10.226, 0.905, 8.482], [7.145, 6.631, 9.849], [4.352, 7.884, 7.752], [3.193, 3.701, 6.409], [1.302, 6.417, 9.281], [4.017, 5.265, 13.398], [0.735, 9.336, 5.443], [2.961, 8.424, 9.927], [4.136, 2.683, 11.543], [9.304, 1.963, 7.648], [5.568, 1.75, 11.632], [8.743, 6.346, 7.834], [9.842, 10.011, 7.755], [6.661, 7.499, 12.134], [4.4, 3.028, 5.496], [8.181, 9.0, 10.468], [3.531, 5.275, 6.89], [4.898, 4.253, 9.672], [2.228, 4.018, 9.857], [7.236, 1.981, 5.744], [2.794, 10.474, 6.408], [9.833, 9.723, 6.155], [7.792, 6.409, 5.306], [9.459, 6.71, 14.146], [6.655, 2.189, 12.787], [3.943, 6.858, 6.516], [9.704, 0.684, 9.989], [7.516, 4.09, 8.928], [3.436, 5.144, 11.865], [2.828, 7.73, 5.702], [3.059, 2.506, 7.531], [2.815, 0.906, 7.76], [5.09, 0.275, 11.911], [4.078, 8.345, 19.109], [3.916, 2.773, 18.97], [10.466, 0.65, 14.95], [5.126, 9.662, 14.826], [0.495, 5.618, 24.264], [6.037, 5.526, 20.188], [9.351, 9.134, 18.886], [0.576, 1.535, 20.568], [2.246, 8.283, 23.159], [7.494, 5.619, 24.264], [1.788, 4.574, 17.372], [5.177, 7.411, 16.346], [7.495, 6.872, 22.68], [7.879, 10.454, 19.455], [9.244, 8.282, 23.162], [5.574, 0.353, 20.364], [7.492, 4.148, 22.876], [5.741, 3.032, 23.166], [0.493, 9.398, 22.876], [9.242, 4.471, 24.691], [7.495, 0.367, 24.27], [7.492, 1.621, 22.688], [0.105, 10.211, 20.07], [0.494, 0.366, 24.27], [5.749, 9.72, 24.692], [2.244, 4.469, 24.694], [2.283, 4.037, 19.233], [0.747, 2.677, 18.914], [7.497, 9.4, 22.873], [5.768, 7.968, 21.018], [7.611, 6.669, 20.618], [0.44, 7.714, 18.893], [5.739, 1.664, 24.643], [7.557, 7.848, 19.001], [2.242, 6.912, 24.632], [0.411, 6.745, 20.625], [5.744, 6.914, 24.634], [3.993, 5.619, 24.262], [5.588, 4.009, 18.937], [3.99, 4.146, 22.874], [9.242, 9.718, 24.694], [9.246, 1.662, 24.643], [2.048, 9.326, 19.052], [0.578, 9.996, 17.688], [6.032, 9.252, 19.243], [2.241, 1.659, 24.645], [3.976, 9.162, 16.458], [5.741, 4.473, 24.688], [3.994, 1.538, 20.62], [5.705, 2.842, 21.009], [7.261, 2.897, 18.854], [2.242, 3.029, 23.169], [0.494, 6.871, 22.679], [3.994, 6.872, 22.679], [2.246, 9.717, 24.69], [9.285, 5.6, 20.104], [9.246, 6.912, 24.636], [3.211, 10.473, 17.805], [2.461, 0.316, 20.382], [0.494, 1.619, 22.687], [2.27, 2.807, 21.06], [2.24, 8.027, 20.931], [9.242, 3.031, 23.168], [3.976, 6.844, 20.456], [3.991, 1.62, 22.687], [5.747, 8.283, 23.16], [9.244, 8.058, 21.033], [3.996, 0.366, 24.27], [3.998, 9.399, 22.876], [9.238, 2.39, 20.981], [7.408, 1.683, 20.43], [0.494, 4.146, 22.877], [3.885, 5.454, 18.904], [2.497, 9.867, 15.16], [2.445, 7.823, 16.881], [5.557, 2.098, 15.128], [5.912, 9.759, 17.347], [10.293, 6.402, 15.487], [7.632, 0.4, 14.914], [1.994, 5.507, 20.539], [9.494, 4.92, 17.509], [5.483, 4.32, 17.0], [5.657, 5.26, 13.183], [3.533, 9.092, 12.743], [0.484, 8.902, 15.725], [3.675, 5.797, 16.418], [7.835, 6.273, 14.191], [8.891, 8.808, 16.918], [7.1, 8.824, 15.485], [9.288, 8.327, 14.174], [9.01, 1.265, 13.415], [1.709, 1.728, 16.451]]}, "structure_after_r2SCAN": {"cell_angstrom": [10.5, 10.5, 30.0], "elements": "O O O Si O Si O Si O O O Si Si O Si O Si O O Si O O O Si Si O O O Si Si O Si O Si O Si O Si O Si O O Si O Si O O O O Si O O O O O O O O O O Si O Si O Si O O O O O Si O O O O O Hf O Hf Hf Hf Hf O O O O Hf O O Hf O O Hf O O Hf O O Hf O O O Hf O O O O Hf O Hf Hf O O O Hf O Hf O Hf O Hf O O Hf O O O O O O O O O O Hf Hf O Hf O Hf O O Hf O O O O Ra O O O O Ra O O Ra Th Th O O Th O Th Ra", "tags": "00010110010111000001011011011100011010101001101101001010110000110101000111112111221121212222221222112111212122122211121211122221211211212212211211111111111111111111", "positions_angstrom": [[5.747, 2.725, 7.649], [1.735, 3.892, 5.681], [0.318, 4.396, 7.827], [6.086, 3.282, 9.115], [6.294, 5.914, 7.509], [3.56, 3.96, 10.621], [10.151, 4.836, 10.45], [0.259, 4.372, 6.2], [9.318, 0.576, 5.419], [3.367, 4.444, 14.431], [5.131, 6.697, 5.414], [9.706, 9.695, 10.776], [0.844, 4.869, 9.326], [9.692, 3.586, 12.772], [8.843, 1.992, 6.079], [10.344, 5.91, 5.796], [7.461, 5.685, 8.611], [9.013, 8.357, 6.059], [1.593, 8.544, 7.783], [6.895, 8.075, 10.576], [6.5, 4.325, 5.458], [5.635, 8.793, 9.839], [10.081, 10.164, 12.248], [5.953, 2.95, 6.06], [1.519, 8.0, 9.29], [3.434, 6.928, 13.733], [3.918, 0.04, 8.646], [7.794, 5.116, 11.809], [6.836, 6.03, 12.747], [4.266, 8.947, 8.998], [9.634, 3.344, 5.589], [9.035, 6.769, 6.261], [1.346, 0.962, 8.451], [9.434, 4.933, 11.936], [9.858, 6.334, 12.715], [6.416, 5.857, 5.88], [0.358, 8.71, 10.156], [2.049, 9.017, 6.3], [6.252, 2.034, 10.085], [10.226, 0.905, 8.482], [7.19, 6.693, 9.81], [4.352, 7.884, 7.752], [3.193, 3.701, 6.409], [1.357, 6.41, 9.252], [3.824, 5.444, 13.238], [0.735, 9.336, 5.443], [2.987, 8.426, 9.921], [4.001, 2.589, 11.396], [9.304, 1.963, 7.648], [5.487, 1.755, 11.523], [8.743, 6.346, 7.834], [9.842, 10.011, 7.755], [6.518, 7.516, 12.082], [4.4, 3.028, 5.496], [8.211, 9.027, 10.624], [3.531, 5.275, 6.89], [4.851, 4.248, 9.633], [2.13, 3.955, 9.797], [7.236, 1.981, 5.744], [2.794, 10.474, 6.408], [9.833, 9.723, 6.155], [7.792, 6.409, 5.306], [9.147, 7.042, 14.038], [6.502, 2.4, 12.618], [3.943, 6.858, 6.516], [9.695, 0.67, 9.989], [7.516, 4.09, 8.928], [3.315, 5.128, 11.722], [2.828, 7.73, 5.702], [3.059, 2.506, 7.531], [2.815, 0.906, 7.76], [5.183, 0.234, 11.755], [3.734, 9.135, 18.807], [3.63, 3.549, 18.7], [10.096, 1.163, 14.656], [4.759, 10.381, 14.641], [0.173, 6.427, 23.99], [5.761, 6.336, 19.925], [9.03, 9.943, 18.551], [0.254, 2.378, 20.288], [1.924, 9.091, 22.885], [7.172, 6.427, 23.99], [1.588, 5.255, 17.059], [4.851, 8.142, 16.099], [7.174, 7.68, 22.406], [7.558, 11.271, 19.156], [8.922, 9.09, 22.888], [5.259, 1.172, 20.091], [7.171, 4.956, 22.602], [5.42, 3.84, 22.892], [0.172, 10.206, 22.602], [8.921, 5.279, 24.417], [7.174, 1.175, 23.996], [7.17, 2.429, 22.414], [-0.218, 11.073, 19.733], [0.173, 1.174, 23.996], [5.427, 10.528, 24.418], [1.923, 5.277, 24.42], [1.994, 4.809, 18.934], [0.4, 3.494, 18.65], [7.175, 10.208, 22.599], [5.425, 8.788, 20.747], [7.301, 7.501, 20.33], [0.136, 8.558, 18.655], [5.418, 2.472, 24.369], [7.221, 8.679, 18.728], [1.921, 7.72, 24.358], [0.069, 7.551, 20.339], [5.422, 7.722, 24.36], [3.671, 6.427, 23.988], [5.286, 4.815, 18.689], [3.669, 4.954, 22.6], [8.92, 10.526, 24.42], [8.924, 2.47, 24.369], [1.661, 10.206, 18.815], [0.231, 10.718, 17.364], [5.709, 10.067, 18.969], [1.92, 2.467, 24.371], [3.591, 9.875, 16.225], [5.42, 5.282, 24.414], [3.68, 2.344, 20.346], [5.391, 3.651, 20.749], [6.975, 3.683, 18.593], [1.92, 3.837, 22.895], [0.172, 7.679, 22.405], [3.673, 7.68, 22.405], [1.925, 10.525, 24.416], [8.948, 6.418, 19.827], [8.925, 7.72, 24.362], [2.839, 11.244, 17.544], [2.122, 1.151, 20.165], [0.172, 2.427, 22.413], [1.958, 3.634, 20.792], [1.92, 8.842, 20.684], [8.92, 3.839, 22.894], [3.634, 7.674, 20.155], [3.67, 2.428, 22.413], [5.425, 9.091, 22.886], [8.921, 8.88, 20.775], [3.675, 1.174, 23.996], [3.677, 10.207, 22.602], [8.911, 3.209, 20.736], [7.093, 2.477, 20.156], [0.172, 4.954, 22.603], [3.592, 6.23, 18.665], [2.11, 10.519, 14.924], [2.139, 8.419, 16.467], [5.481, 2.652, 15.07], [5.561, 10.54, 17.091], [10.05, 6.887, 15.348], [7.414, 0.832, 14.633], [1.62, 6.311, 20.198], [9.172, 5.322, 17.34], [5.236, 5.13, 16.776], [5.476, 5.281, 13.137], [3.162, 9.53, 12.59], [0.118, 9.508, 15.446], [3.368, 6.455, 16.117], [7.655, 6.283, 14.156], [8.571, 9.493, 16.635], [6.694, 9.387, 15.265], [8.754, 8.617, 13.984], [8.766, 1.485, 13.024], [1.439, 2.512, 15.893]]}, "run_times": ["melt and quench of 2 cells with the learned potential PET-MAD, 64 runs (164 atoms): 2,146 to 8,077 s each on 4 vCPUs (AMD EPYC, Intel Xeon).", "r²SCAN relaxation, 128 runs (164 atoms): 296 to 2,464 s each on 16 vCPUs (AMD EPYC, Intel Xeon).", "HSE06 single point, 4 runs (164 atoms): 992 to 1,272 s each on 16 vCPUs (Intel Xeon)."]}